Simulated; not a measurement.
{"formula": "Zr8C4O3", "space_group": "C2/m", "property": "plasma frequency and Fermi velocity", "method": {"name": "r²SCAN", "program": "The DFT code and BoltzTraP2 26.3.1", "known_error": "In our tests on 28 metals, its plasma frequencies missed the measured ones by 13% in the median and were mostly too high, most of all in the magnets Fe and FeSn, at 1.7 and 2.6 times the measured."}, "notes": ["BoltzTraP2 interpolated the bands from 744 irreducible k-points. The sums over the Fermi surface are at 300 K, without spin–orbit coupling. The plasma frequency is Drude's, unscreened. All electrons are taken to have one mean free path λ, which isn't calculated. Correlations that make electrons heavier are left out."], "structure": {"cell": {"a": 9.28, "b": 9.328, "c": 6.559, "beta": 134.75}, "sites": [["Zr", "4g", 0, 0.2428, 0], ["Zr", "4h", 0, 0.2594, 0.5], ["Zr", "4i", 0.2472, 0, 0.0016], ["Zr", "4i", 0.2476, 0, 0.4841], ["C", "2a", 0, 0, 0], ["C", "2d", 0, 0.5, 0.5], ["C", "4e", 0.25, 0.25, 0], ["O", "2c", 0, 0, 0.5], ["O", "4f", 0.25, 0.25, 0.5]], "relaxed_in": "r²SCAN", "starting_structure": "a calculated one from the Alexandria database"}, "values": {"plasma_frequency_eV": 3.28, "rms_fermi_velocity_1e5_m_per_s": 3.96, "resistivity_times_mean_free_path_1e-16_ohm_m2": 19.8, "lowest_plasma_frequency_eV": 2.76, "highest_plasma_frequency_eV": 3.61, "resistivity_times_mean_free_path_along_best_axis_1e-16_ohm_m2": 17.3, "resistivity_times_mean_free_path_along_worst_axis_1e-16_ohm_m2": 25.3}, "ground_state": {"method": "r²SCAN", "program": "dft", "energy_above_hull_meV_per_atom": 50, "magnetic_order": "none"}, "notes_on_the_results": {"notes": ["The plasma frequency is 3.61 eV at 19° from the normal to the bc plane, 3.40 along b and 2.76 at 19° from c, with a root mean square of 3.28.", "The resistivity times λ is 17.3 × 10⁻¹⁶ Ω m² at 21° from a, 18.5 along b and 25.3 at 21° from the normal to the ab plane, with a harmonic mean of 19.8."]}, "run_times": {"this_property": ["r²SCAN single point with band energies, 5 runs (15 atoms, 6×6×6 k-mesh): from 7 s (bands at 100 k-points) to 26 s (bands at 744 k-points) on 16 vCPUs (AMD EPYC), summing to 82 s.", "BoltzTraP2, band interpolation and Boltzmann transport, 3 runs (15 atoms, 5 bands): from 5 s (100 irreducible k-points) to 9 s (744 irreducible k-points) on 4 vCPUs (AMD EPYC), summing to 19 s.", "Together these used 23 vCPU-minutes."]}}